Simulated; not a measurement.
{"formula": "BaZn6Ge2", "space_group": "P4/mmm", "property": "orbital make-up of the electronic states", "method": {"name": "r²SCAN, with Löwdin's projections of the states", "program": "our DFT code", "known_error": "In our tests on 61 crystals, our DFT code and VASP agreed within 0.05 eV on a centre and 1 point on a share nine times in ten, but another choice of orbitals often changes a share by 10 to 60% of itself, and typically moves a centre by 0.1 eV, or by 0.3 for an early metal's d and 0.7 for a metal's p."}, "notes": ["Our DFT code projects the states on free atoms' orbitals, made orthogonal by Löwdin's method, and our own script averages over energy, so counts and shares are approximate.", "A shell's centre is the mean energy of the middle 80% of its filled states, over all its element's atoms, and its marks are the means around their 10% and 90% points. Its count includes its share of the bonds, so a formally empty shell has one too.", "In our tests against measurement (in arXiv:1505.05245 and arXiv:2007.11150), r²SCAN put the d states of Zn and Cd 1.6 to 3.2 eV too high.", "Energies are from the Fermi level, and states are counted down to −17 eV. A shell may have gaps between its marks, so its centre is a mean and needn't be a level. Weight in a distant band can pull a mark far out, and the centre too.", "Densities of states are of both spins, and are converged to about 5%, except beside narrow peaks and in dips. Those at the Fermi level are averaged over about 0.1 eV, so beside a steep edge they take in its tail.", "The empty d shell of Ba is projected on for the shares, and not for the counts.", "The d shell of Ba is wide enough to take in part of the neighbours' states, so its weight at the Fermi level can be too high.", "These states are calculated without spin–orbit coupling, which would split Ba 5p."], "caution": "Some of these results are doubtful; see the notes after them.", "structure": {"cell": {"a": 4.186, "c": 9.542}, "sites": [["Ba", "1a", 0, 0, 0], ["Zn", "1b", 0, 0, 0.5], ["Zn", "1d", 0.5, 0.5, 0.5], ["Zn", "4i", 0, 0.5, 0.3224], ["Ge", "2h", 0.5, 0.5, 0.1696]], "relaxed_in": "r²SCAN", "starting_structure": "a calculated one from the Alexandria database"}, "values": {"filled_shells": {"Ba 5p": {"electrons_per_atom": 6.0, "centre_eV": -13.82, "lower_mark_eV": -14.1, "upper_mark_eV": -12.7}, "Zn 3d": {"electrons_per_atom": 10.0, "centre_eV": -7.98, "lower_mark_eV": -8.6, "upper_mark_eV": -7.5}, "Ge 4s": {"electrons_per_atom": 1.8, "centre_eV": -8.55, "lower_mark_eV": -10.7, "upper_mark_eV": -3.9}, "Ge 4p": {"electrons_per_atom": 3.8, "centre_eV": -2.88, "lower_mark_eV": -7.1, "upper_mark_eV": -0.8}}, "states_at_the_fermi_level_per_eV_per_atom": 0.22, "mean_states_per_eV_per_atom_in_ranges_from_the_fermi_level": {"−1.5 to 0 eV": 0.29, "−0.3 to 0 eV": 0.23, "0 to 0.3 eV": 0.2, "0 to 1.5 eV": 0.3}, "shares_at_the_fermi_level_percent": {"Ge 4p": 31, "Ba 5d": 17, "Ge 4s": 3, "Zn 3d": 2, "the rest": 48}, "states_at_the_fermi_level_per_eV_per_atom_of_its_element": {"Ba 5d": 0.34, "Zn 3d": 0.006, "Ge 4s": 0.025, "Ge 4p": 0.31}}, "ground_state": {"method": "r²SCAN", "program": "our DFT code", "energy_above_hull_meV_per_atom": 88, "magnetic_order": "none"}, "notes_on_the_results": {"notes": ["Within 1.5 eV of the Fermi level the density of states, per eV and atom and averaged over about 0.1 eV, is highest (0.48) at +1.45 eV. Within 1.5 eV of the Fermi level it is lowest (0.20) at +0.20 eV.", "The rest of the states lies in shells that aren't named, such as most elements' outer s, or in no orbital, as between the atoms. At the Fermi level it is so large that the named shells are a poor description. Most metals' empty p shells aren't projected on, so their neighbours' counts and shares take in part of that weight."]}, "run_times": {"this_property": ["Our DFT code, r²SCAN single point with density of states, 2 runs (9 atoms, 324 k-points, 1,792-point k-mesh for the density of states): 14 to 17 s each on 16 vCPUs (AMD EPYC).", "Of these, the runs added for the analysis of the shells (methods run: r²SCAN) used 4.5 vCPU-minutes.", "Of these, the runs added for the analysis of the Fermi level (methods run: r²SCAN) used 3.7 vCPU-minutes.", "A calculation may also rest on runs that weren't added for it."]}}